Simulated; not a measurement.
{"formula": "Y3NiAlS7", "space_group": "P6_3", "property": "refractive index and optical absorption", "method": {"name": "r²SCAN by independent particles, moved to HSE06's gap, without excitons, local fields, phonons or spin–orbit coupling", "program": "dft", "known_error": "We have no test on magnets, and in our tests on 54 other crystals with direct gaps over 1.2 eV, it missed the refractive index measured below the gap by 3% on average."}, "notes": ["In a magnet one shift for all transitions is crude, and those within an ion's own shell, which colour many such crystals, are missing.", "HSE06 can open a false gap in a magnetic chalcogenide, pnictide or intermetallic compound of V, Cr, Fe, Co or Ni that is really a metal, or make a real gap far too wide: in one of our tests three times the measured one.", "The onsets share the error of HSE06's gap. In our tests on 44 magnetic insulators of 3d metals, HSE06 missed the measured gap, mostly an edge of absorption, by 0.7 eV on average, and was usually too wide.", "Coordinates of k are in the reciprocal axes of the conventional cell.", "The remaining notes are on the crystal's structure and ground state.", "r²SCAN can choose the wrong magnetic order, or give one to a crystal that really has none."], "caution": "The crystal's structure or ground state is in some doubt; see the notes after the results.", "structure": {"cell": {"a": 9.578, "c": 6.148}, "sites": [["Y", "6c", 0.1545, 0.3769, 0], ["Ni", "2a", 0, 0, 0.3337], ["Al", "2b", "1/3", "2/3", 0.4258], ["S", "2b", "1/3", "2/3", 0.7883], ["S", "6c", 0.0907, 0.5694, 0.2717], ["S", "6c", 0.1003, 0.2314, 0.5945]], "relaxed_in": "r²SCAN", "starting_structure": "a calculated one from the Materials Project"}, "values": {"refractive_index_at_long_wavelengths": 2.45, "electronic_permittivity": 5.98, "refractive_index_at_589_nm": 2.57, "refractive_index_at_589_nm_by_polarisation": {"across c": 2.55, "along c": 2.61}, "birefringence_at_long_wavelengths": 0.034, "birefringence_at_589_nm": 0.061, "abbe_number": 14, "onset_of_direct_absorption_at_1_per_μm_eV": 3.02, "onset_above_band_gap_eV": 0.1, "onset_of_direct_absorption_at_10_per_μm_eV": 3.11, "direct_absorption_at_589_nm_per_μm": 0, "efficiency_of_an_ideal_solar_cell_0.5_μm_thick_by_direct_absorption_percent": 4.1}, "ground_state": {"method": "r²SCAN", "program": "dft", "energy_above_hull_meV_per_atom": 4, "magnetic_order": "antiferromagnetic"}, "notes_on_the_results": {"notes": ["Every transition is moved up by 1.31 eV, which makes the least direct gap 3.02 eV, as in HSE06. The band gap in HSE06 is 2.92 eV, and without phonons nothing is absorbed between the two.", "The transition across r²SCAN's least direct gap, at a point near k = (0.2, 0.07, 0.29), is weak: its Kane energy 2|p|²/m is 0.05 eV, as a mean over polarisations (0.02 across c and 0.10 along c). The first transition at that point whose mean Kane energy is 1 eV or more lies 2.54 eV higher. But absorption is strong just above that gap, so the transition across the least direct gap doesn't describe the edge.", "Up to 10 eV, the mean ε₂, smoothed, has peaks of 1.7 at 3.2 eV and 9.7 at 7.1 eV.", "Sunlight (AM1.5G) offers 2.3 mA/cm² above the band gap of 2.92 eV, of which a film 500 nm thick on a mirror, with no reflection at its front, absorbs 1.7 by direct transitions. With only the radiative loss of a perfect absorber with that gap, a film's efficiency would be 4.1%.", "The remaining notes are on the crystal's structure and ground state.", "Without a U, the gap in r²SCAN of a compound with moments on an open d shell can be several times too narrow."]}, "run_times": {"this_property": ["HSE06 single point with band energies (24 atoms, 36 k-points, bands at 3 k-points, spin-polarised): 2.7 min on 16 vCPUs (AMD EPYC).", "r²SCAN single point with independent-particle optics, 2 runs (24 atoms, 96 k-points, spin-polarised): 77 s (1 k-point for the optics, 79 empty bands) and 23 min (134 empty bands) on 16 vCPUs (AMD EPYC).", "Together these used 7.3 vCPU-hours."]}}